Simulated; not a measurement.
{"formula": "Yb2Ru2O7", "space_group": "Fd-3m", "property": "infrared spectrum", "method": {"name": "PBEsol+U (U = 3.5 eV on Ru and 5.4 eV on Yb), from the harmonic vibrations at Γ and the Born charges", "program": "dft", "known_error": "In our tests of r²SCAN on 200 measured infrared and Raman lines of 41 crystals, half of the frequencies were within 1.6% and nine in ten within 7%, soft ones worst, but no intensity was compared with a measurement; none of those tests was on a magnet or was in PBEsol+U."}, "notes": ["By symmetry, the optical modes are A1g + Eg + 4T2g, seen in Raman spectra alone; 7T1u, seen in infrared spectra alone; and 3A2u + 3Eu + 2T1g + 4T2u, seen in neither.", "Only a few kinds of bond are examined in naming a mode's motion, so it may also stretch others.", "The magnetic order has less symmetry than the atoms, and the modes are averaged over its domains, so any splitting that it causes is left out.", "The lines are at their harmonic, transverse frequencies. Stability away from Γ wasn't calculated. Intensities are areas, averaged over directions and for a mole of the formula as it's written. A relative one has the largest as 100, and is null where symmetry forbids the line. Only the main shares of the kinetic energy are given.", "HSE06, or a U, can also open a gap in a crystal that is really a metal, and an insulator's response then doesn't apply to it.", "The remaining notes are on the crystal's structure and ground state.", "r²SCAN binds trivalent Yb too weakly, by about 0.6 eV for each Yb atom beyond its usual error, and divalent YbCl₂ by 0.4, in our tests against measurement. It also puts Yb's filled 4f levels too high, which narrows the gap of a compound of divalent Yb or closes it.", "The magnetic orders were compared without spin–orbit coupling, which is strong on Ru, and can change which is lowest.", "r²SCAN can give a metal moments that are too large, or that the real one lacks, and can choose the wrong order."], "caution": "Some of these results are doubtful; see the notes after them.", "structure": {"origin_choice": 2, "cell": {"a": 10.084}, "sites": [["Yb", "16c", 0, 0, 0], ["Ru", "16d", 0.5, 0.5, 0.5], ["O", "8a", 0.125, 0.125, 0.125], ["O", "48f", 0.4139, 0.125, 0.125]], "relaxed_in": "r²SCAN", "starting_structure": "a calculated one from the Materials Project"}, "values": {"infrared_active_lines": 7, "strongest_line_cm-1": 588, "its_intensity_km_per_mol": 5070, "total_intensity_km_per_mol": 10875, "highest_polar_longitudinal_frequency_cm-1": 694, "lines": [{"frequency_cm-1": 70, "symmetry": "T2u", "relative_intensity": null, "raman_active": false, "kinetic_energy": "Yb 99%"}, {"frequency_cm-1": 93, "symmetry": "Eu", "relative_intensity": null, "raman_active": false, "kinetic_energy": "Yb 89%"}, {"frequency_cm-1": 118, "symmetry": "T1u", "relative_intensity": 11, "raman_active": false, "kinetic_energy": "Yb 46%, Ru 42%"}, {"frequency_cm-1": 134, "symmetry": "T1u", "relative_intensity": 0, "raman_active": false, "kinetic_energy": "Yb 92%"}, {"frequency_cm-1": 190, "symmetry": "T2u", "relative_intensity": null, "raman_active": false, "kinetic_energy": "Ru 89%"}, {"frequency_cm-1": 227, "symmetry": "Eu", "relative_intensity": null, "raman_active": false, "kinetic_energy": "Ru 60%, O 29%"}, {"frequency_cm-1": 228, "symmetry": "A2u", "relative_intensity": null, "raman_active": false, "kinetic_energy": "Yb 90%"}, {"frequency_cm-1": 251, "symmetry": "T1u", "relative_intensity": 3, "raman_active": false, "kinetic_energy": "Ru 61%, O 36%"}, {"frequency_cm-1": 252, "symmetry": "T1g", "relative_intensity": null, "raman_active": false, "kinetic_energy": "O 100%"}, {"frequency_cm-1": 305, "symmetry": "A2u", "relative_intensity": null, "raman_active": false, "kinetic_energy": "Ru 85%"}, {"frequency_cm-1": 307, "symmetry": "T1u", "relative_intensity": 10, "raman_active": false, "kinetic_energy": "O 74%, Ru 25%"}, {"frequency_cm-1": 337, "symmetry": "T2u", "relative_intensity": null, "raman_active": false, "kinetic_energy": "O 94%"}, {"frequency_cm-1": 340, "symmetry": "T2g", "relative_intensity": null, "raman_active": true, "kinetic_energy": "O 100%"}, {"frequency_cm-1": 379, "symmetry": "Eg", "relative_intensity": null, "raman_active": true, "kinetic_energy": "O 100%"}, {"frequency_cm-1": 404, "symmetry": "T1u", "relative_intensity": 65, "raman_active": false, "kinetic_energy": "O 85%"}, {"frequency_cm-1": 408, "symmetry": "T2g", "relative_intensity": null, "raman_active": true, "kinetic_energy": "O 100%"}, {"frequency_cm-1": 443, "symmetry": "A2u", "relative_intensity": null, "raman_active": false, "kinetic_energy": "O 89%"}, {"frequency_cm-1": 496, "symmetry": "Eu", "relative_intensity": null, "raman_active": false, "kinetic_energy": "O 69%, Ru 30%", "motion": "stretches Ru–O"}, {"frequency_cm-1": 496, "symmetry": "T1u", "relative_intensity": 25, "raman_active": false, "kinetic_energy": "O 82%, Ru 17%"}, {"frequency_cm-1": 507, "symmetry": "A1g", "relative_intensity": null, "raman_active": true, "kinetic_energy": "O 100%"}, {"frequency_cm-1": 551, "symmetry": "T2g", "relative_intensity": null, "raman_active": true, "kinetic_energy": "O 100%"}, {"frequency_cm-1": 588, "symmetry": "T1u", "relative_intensity": 100, "raman_active": false, "kinetic_energy": "O 90%", "motion": "stretches Ru–O"}, {"frequency_cm-1": 596, "symmetry": "T1g", "relative_intensity": null, "raman_active": false, "kinetic_energy": "O 100%", "motion": "stretches Ru–O"}, {"frequency_cm-1": 651, "symmetry": "T2u", "relative_intensity": null, "raman_active": false, "kinetic_energy": "O 95%", "motion": "stretches Ru–O"}, {"frequency_cm-1": 729, "symmetry": "T2g", "relative_intensity": null, "raman_active": true, "kinetic_energy": "O 100%", "motion": "stretches Ru–O"}]}, "ground_state": {"method": "r²SCAN", "program": "dft", "energy_above_hull_meV_per_atom": 0, "magnetic_order": "antiferromagnetic", "kind_of_order_is_decided_in_this_method": false}, "notes_on_the_results": {"notes": ["In r²SCAN the gap is under 0.3 eV, so the crystal was relaxed again in PBEsol+U, with a U of 3.5 eV on Ru and 5.4 eV on Yb. These results are for that crystal, and the structure that is given is the one from which it began. The new cell is 1.6% smaller, and its gap on the k-mesh is 0.92 eV.", "The Born charges, as means over directions and each element's atoms, are 3.81 for Yb, 4.80 for Ru and −2.46 for O. A line's dipole needn't follow from the mean Born charges, since their principal values run from 3.23 to 5.59 for Ru and from −3.93 to −1.59 for O. A flat surface's strongest phonon polariton, at which the permittivity is −1, lies at 680 cm⁻¹.", "The crystal has no gap in r²SCAN, and a separate run found one of 1.47 eV in HSE06. That gap is without spin–orbit coupling, which could narrow or close it.", "The remaining notes are on the crystal's structure and ground state.", "The magnetic order is undecided, since the lowest states are too close to rank with confidence.", "The magnetic order is in doubt, since the runs that ranked the orders may have filled the orbitals differently.", "In its magnetic order, a distortion shifts atoms by up to 0.02 Å, which is averaged out in the structure that is given.", "With an open 4f shell on Yb, the crystal may really have a gap: in our tests r²SCAN left none in NaYbS₂, to which HSE06 gave 2.2 eV."]}, "run_times": {"this_property": ["PBEsol+U single point, 5 runs (22 atoms, spin-polarised): from 41 s (3×3×3 k-mesh, light settings) to 4.3 min (144 k-points) on 4 vCPUs (AMD EPYC), summing to 9.5 min.", "PBEsol+U single point (22 atoms, 6×6×6 k-mesh, spin-polarised): 99 s on 16 vCPUs (AMD EPYC).", "PBEsol+U search for the lowest filling of the orbitals, 2 runs (22 atoms, 2×2×2 k-mesh, spin-polarised, light settings): 23 s to 2.9 min each on 4 vCPUs (AMD EPYC).", "PBEsol+U relaxation (22 atoms, 75 k-points, spin-polarised, 5 steps): 1.8 min on 16 vCPUs (AMD EPYC).", "PBEsol+U single point with band energies, 2 runs (22 atoms, 144 k-points, spin-polarised): 70 s (bands at 41 k-points) and 85 s (bands at 96 k-points) on 16 vCPUs (AMD EPYC).", "PBEsol+U DFPT Γ-point phonons, permittivity and Born charges with their ground state (22 atoms, 5×5×5 k-mesh, 6×6×6 k-mesh for the field's response in a reduced basis, spin-polarised): 34 min on 32 vCPUs (AMD EPYC).", "Together these used 21 vCPU-hours."]}}